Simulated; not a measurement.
{"defect": "Si in place of Ga", "place": "5.9 Å into the GaN from interface 1, the Ga face, (0001), of GaN under Si₃N₄", "stack": "Si₃N₄ on the polar faces of GaN", "series": ["Si on the Ga site of GaN in a stack of Si₃N₄ on the polar faces of GaN, by its depth at interface 2, the N face, (000-1), of GaN under Si₃N₄"], "model": "The clean cell has 292 atoms and is 11.5 × 11.5 Å in the plane. It repeats 12 Å of GaN and 11 Å of amorphous Si₃N₄, with no vacuum. In the plane the GaN has r²SCAN's lattice constant (a = 3.184 Å). The film is one small network of about 3.0 g/cm³, which stands in for the glass. 10% of its atoms are H, which its band edges and permittivity leave out. Interface 1 has 13 Ga–N bonds to the film. Interface 2 has seven N–Si bonds to the film, with three threefold N atoms left unbonded to it. Both faces' bonding was chosen by counting electrons, to fill every bond and to offset the crystal's polarisation. In r²SCAN the highest filled level, which lies mostly on N in the film, is 0.4 eV over the channel's valence edge. The cell has one twofold N atom, five fourfold N atoms and one fivefold Si atom. The cell is one of 48 networks that were annealed by switching bonds under a model of springs, with 21 H atoms on chosen sorts of site. The learned potential PET-MAD relaxed the lowest, and r²SCAN chose among eight for a low energy, a clean gap, a small field in the channel and a usual density. The cell was aged until 47 anneals and pushes with PET-MAD proposed nothing that r²SCAN put 0.01 eV lower. r²SCAN then relaxed its atoms and its period. A real interface has many local structures, and this is only one.", "method": "Plane-wave PAW DFT in our DFT code, with waves that fade out about a cutoff of 510 eV and end at 561, the one k-point (¼, ¼, ¼) and 0.01 eV of Gaussian smearing. The meta-GGA r²SCAN and the screened hybrid HSE06 each relaxed all the atoms, at a fixed lattice. The learned potential PET-MAD, which knows no charge, relaxed 52 starts near this site and proposed 12 forms. Rough neutral single points, and then the relaxed states' orbitals, suggested which charges could be stable with the Fermi level between about 0.0 and 3.5 eV on HSE06's scale below. No charge past ±4 was tried, nor past ±2 in a cell that differs from the clean one only by an O atom or an added H. r²SCAN relaxed the likeliest forms, and some that were built by rule, with the charge +1 or 0. In each charge that it held, it also relaxed any new form among the lowest two that another learned potential found from those forms and 32 or more distortions. That search had two rounds, whose starts and forms are counted together, repeats included. The second had more and other distortions, and handed up to twice as many forms to r²SCAN. HSE06 relaxed the lowest of them and further starts, with the charge +1, 0 or −1. Each charge's lowest state was then solved again, in every functional, with a free spin and a search for lower electronic states. A charge counts only if it stays at the defect. Its periodic images are removed by this study's own solution of Komsa and Pasquarello's model, with a Gaussian charge and a fitted dipole between layers of calculated permittivity, lined up at the far atoms. As a check, HSE06 relaxed each state again in a cell of twice the area, without that search. A layer's band edges are calculated apart, in the same functional on a k-mesh, and lined up by the potential at its inner atoms. They are the bulk material's, and lack a thin layer's confinement, though a monolayer's are those of the lone sheet. A crystal's have r²SCAN's shift from spin–orbit coupling, which nothing else has, and a glass's lie in the tails of its bands. No energy has vibrations or temperature.", "known_errors": "Against 10 measured levels of dangling bonds at Si and SiC under SiO₂, HSE06 was 0.58 eV off on average (28% of the gap). That failed our check, as it did no better between like cases than predicting no change. On Si its +1/0 levels were on average 0.31 eV too low (28%), and its 0/−1 levels 0.13 eV too high (12%). On SiC those of a C adatom over a second-layer C, which may not be the measured centre, were 2.01 eV too high (62%). On the hollow site, which was tried afterwards, its +1/0 level was 0.43 eV too low (13%), and its 0/−1 level 0.92 eV too high (28%). Against 46 measured levels of main-group defects in bulk crystals, placed in the middle of such stacks' channels, HSE06 gave a value for 43, and was 0.13 eV off on average (7% of the gap). That missed our marks, but beat predicting no change between like cases. Against 24 measured levels of transition metals placed likewise, HSE06 was 0.18 eV off on average (13% of the gap). That passed our check. Against 9 measured levels in insulators, which are less surely assigned, HSE06 gave a value for 7, and was 0.54 eV off on average (8% of the insulator's calculated gap), mostly too low. That missed our marks, but beat predicting no change between like cases. Against 36 measured valence offsets at insulators, HSE06 was 0.73 eV off on average (36% of their size), mostly too low. That missed our marks, but beat predicting no change between like cases. HSE06's isotropic hyperfine couplings were a median of 22% from 9 measured ones. That missed our marks, but beat predicting no change between like cases. This stack's HSE06 barrier for holes from amorphous Si₃N₄ into GaN, at its (0001) face, is 0.10 eV (23%) over the median of 4 laboratories' measurements, which span 1.6 eV. This stack's HSE06 barrier for holes from GaN into amorphous Si₃N₄, at its (000-1) face, is 0.51 eV (11% of the latter layer's calculated gap) under the median of 2 laboratories' measurements. At the nitride's K centre (a dangling bond on Si with three N behind it), HSE06 had the neutral's spin on that Si, as measured, at 6 of 6 sites, and the measured negative U at 2 of 6 sites (with no value at 1). The mean of its two levels was 1.22 eV too low (27% of the gap). This is no independent check. A 4×4 k-mesh moved r²SCAN's formation energies of seven defects by up to 0.03 eV (about 1%) in a stack on Si that is 12 Å wide, and a Si vacancy's by 0.18 eV (about 5%) in one of 11 Å. The search for forms had one round unless the method says two, and it can miss a lower one, above all in a glass. After one round, a harder search put some charge over 0.1 eV lower in r²SCAN in 18 of 70 random defects, by 0.55 eV on average (19% of those formation energies) and up to 1.3. After two, a third round did so in 8 of 50 others, by 0.47 eV on average (23% of those formation energies) and up to 1.0. A state with fewer than two unpaired electrons had our DFT code's light search for lower electronic states, and its standard one lowered none of 180 such states. In 139 defects, VASP's r²SCAN levels on the same structures differed by 0.02 eV on average (0.8% of the first layer's HSE06 gap).", "notes": ["None of the other charges that were tried gave HSE06 a deep level in that range. This cell can't show a shallow level.", "In HSE06 the valence band of amorphous Si₃N₄ reaches into the gap of GaN, to 0.57 eV, so a level or a Fermi level under that lies in that band."], "conventions": "Edges, levels and orbitals count from each functional's own valence edge of GaN, where that layer comes nearest to the defect. A formation energy has the Fermi level there, and exchanges atoms with Si and α-Ga. A solid element has its r²SCAN structure, a dense k-mesh, and no spin unless it's Cr, Mn, Fe, Co or Ni. A hybrid's energy for a metal is a doubtful zero, as the program often warned there of an unstable state, and its search lowered Co and Ni by 0.1 to 0.3 eV an atom. Atoms keep their numbers in the clean stack. The near atoms' places count from the defect's centre, with z across the layers. Each is at its periodic image nearest that, so a bond may cross the cell's edge. An IAO charge is an atom's charge in our DFT code's intrinsic atomic orbitals.", "the_site_in_the_clean_stack_in_HSE06": {"atoms": [{"atom": "Ga78", "bonds_angstrom": ["N 1.945", "N 1.948", "N 1.951", "N 1.959"], "bond_angles_degrees": [108.5, 109.3, 109.7, 109.7, 109.8, 109.9], "iao_charge": 0.86}]}, "band_edges_eV": {"HSE06": {"GaN": {"valence": 0.0, "conduction": 3.21}, "amorphous Si₃N₄": {"valence": 0.57, "conduction": 5.01}}, "HISS": {"GaN": {"valence": 0.0, "conduction": 4.06}, "amorphous Si₃N₄": {"valence": 0.46, "conduction": 5.74}}, "TASK": {"GaN": {"valence": 0.0, "conduction": 3.11}, "amorphous Si₃N₄": {"valence": 0.66, "conduction": 5.17}}, "r²SCAN": {"GaN": {"valence": 0.0, "conduction": 2.36}, "amorphous Si₃N₄": {"valence": 0.62, "conduction": 4.17}}, "G₀W₀ from HSE06, in the bulk crystal, on HSE06's scale, with no like correction to the defect's levels": {"known_error": "G₀W₀'s edges aren't shown to be better than the hybrids'. It has no vertex terms or vibrations, its gap of Si is 1.41 eV, or 26% over the 1.12 measured at room temperature, and a start from r²SCAN made seven crystals' gaps 6 to 15% narrower.", "GaN": {"valence": -0.8, "conduction": 3.11}}}, "lowest held charges as the Fermi level rises through the gap of GaN": {"HSE06": ["+1"], "HISS": ["+1"], "TASK": ["+1"], "r²SCAN": ["+1"]}, "charge_states": [{"charge": "+1", "formation_energy_eV": {"HSE06": -3.35, "HISS": -3.7, "r²SCAN": -2.75}, "in_HSE06": {"net_spin_moment_mu_B": 0, "atoms": [{"atom": "Si293", "bonds_angstrom": {"N64": 1.779, "N65": 1.781, "N62": 1.785, "N93": 1.79}, "bond_angles_degrees": [108.7, 109.2, 109.7, 109.7, 109.7, 109.8], "iao_charge": 1.44}], "new_bonds_angstrom": {"N62–Si293": 1.79, "N64–Si293": 1.78, "N65–Si293": 1.78, "N93–Si293": 1.79}, "largest_move_of_a_host_atom_angstrom": {"within 5 Å": 0.17, "beyond": 0.04}, "included_correction_for_periodic_images_eV": 0.11, "near_atoms_angstrom": {"Si293": [0.0, 0.0, 0.0], "N64": [1.21, -1.17, -0.57], "N65": [0.41, 1.63, -0.6], "N62": [-1.62, -0.47, -0.59], "N93": [0.0, 0.0, 1.79], "Ga49": [1.31, -1.27, -2.58], "Ga88": [-3.06, 0.78, 0.0], "Ga83": [2.21, 2.26, 0.01], "Ga110": [0.44, 1.78, 2.58], "Ga81": [-0.88, 3.04, 0.0], "Ga77": [0.84, -3.05, 0.03], "Ga76": [-2.18, -2.3, 0.03], "Ga109": [1.32, -1.28, 2.59], "Ga80": [3.09, -0.76, 0.0], "Ga47": [-1.76, -0.5, -2.61], "Ga107": [-1.75, -0.51, 2.62], "Ga50": [0.44, 1.76, -2.63]}}, "change of HSE06's formation energy in a cell of twice the area, eV": 0.0}], "to_add_to_HSE06's_formation_energies_eV": {"with Ga from GaN that is in equilibrium with the element N": -1.12, "with Si from amorphous Si₃N₄ that is in equilibrium with the element N": 2.1}, "charges_tried_and_not_held": {"HSE06": {"0": "an electron lay in the stack's own empty states, wholly or in part", "−1": "an electron lay in the stack's own empty states, wholly or in part"}, "r²SCAN": {"0": "an electron lay in the stack's own empty states, wholly or in part"}}, "agreement_of_the_functionals": {"formation_energies_of_one_sign": "1 of 1"}, "run_times": ["r²SCAN relaxation in our DFT code, 7 runs (292 atoms): 60 to 311 s each on 16 vCPUs (AMD EPYC, Intel Xeon).", "search of the defect's forms with the learned potential PET-MAD, 2 runs (292 atoms): 279 to 349 s each on 16 vCPUs (AMD EPYC).", "r²SCAN single point with a search for lower states in our DFT code, 2 runs (292 atoms): 124 to 175 s each on 16 vCPUs (AMD EPYC).", "r²SCAN rough single points on the proposed forms in our DFT code, 2 runs (292 atoms): 48 to 115 s each on 16 vCPUs (AMD EPYC).", "relaxations with a learned potential, and not DFT, 2 runs (292 atoms): 5 to 14 s each on one shared H100.", "HSE06 relaxation in our DFT code, 4 runs (292 atoms): 443 to 1,054 s each on 16 vCPUs (AMD EPYC).", "HSE06 single point with a search for lower states in our DFT code (292 atoms): 599 s on 32 vCPUs (AMD EPYC).", "HSE06 relaxation in our DFT code, 2 runs (292 to 584 atoms): 30 to 42 s each on one H200.", "HSE06 single point with a search for lower states in our DFT code (292 atoms): 42 s on one H200.", "HISS single point with a search for lower states in our DFT code (292 atoms): 54 s on one H100.", "HISS single point with a search for lower states in our DFT code (292 atoms): 620 s on 32 vCPUs (AMD EPYC).", "TASK single point with a search for lower states in our DFT code, 2 runs (292 atoms): 135 to 220 s each on 16 vCPUs (AMD EPYC).", "HSE06 relaxation in our DFT code (584 atoms): 44 s on one H100."]}